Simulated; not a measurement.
{"formula": "Ca3NTe", "space_group": "Pm-3m", "property": "orbital make-up of the electronic states", "method": {"name": "r²SCAN, with Löwdin's projections of the states", "program": "our DFT code", "known_error": "In our tests on 61 crystals, our DFT code and VASP agreed within 0.05 eV on a centre and 1 point on a share nine times in ten, but another choice of orbitals often changes a share by 10 to 60% of itself, and typically moves a centre by 0.1 eV, or by 0.3 for an early metal's d and 0.7 for a metal's p."}, "notes": ["Our DFT code projects the states on free atoms' orbitals, made orthogonal by Löwdin's method, and our own script averages over energy, so counts and shares are approximate.", "A shell's centre is the mean energy of the middle 80% of its filled states, over all its element's atoms, and its marks are the means around their 10% and 90% points. Its count includes its share of the bonds, so a formally empty shell has one too.", "What a shell has below the lowest energy that is counted, as in the 2s bands of N, O and F, is left out, so its count can be short.", "Energies are from the Fermi level, and states are counted down to −12 eV, or −17 for Te 5s. A shell may have gaps between its marks, so its centre is a mean and needn't be a level. Weight in a distant band can pull a mark far out, and the centre too.", "Densities of states are of both spins, and are converged to about 5%, except beside narrow peaks and in dips. Those at the Fermi level are averaged over about 0.1 eV, so beside a steep edge they take in its tail.", "The rest of the states lies in shells that aren't named, such as most elements' outer s, or in no orbital, as between the atoms. Most metals' empty p shells aren't projected on, so their neighbours' counts and shares take in part of that weight.", "The empty d shell of Ca is projected on for the shares, and not for the counts.", "The d shell of Ca is wide enough to take in part of the neighbours' states, so its weight at the Fermi level can be too high.", "These states are calculated without spin–orbit coupling, which would split Te 5p."], "caution": "The crystal's structure or ground state is in some doubt; see the notes after the results.", "values": {"filled_shells": {"N 2p": {"electrons_per_atom": 4.9, "centre_eV": -3.45, "lower_mark_eV": -4.2, "upper_mark_eV": -2.9}, "Te 5s": {"electrons_per_atom": 1.8, "centre_eV": -13.33, "lower_mark_eV": -13.4, "upper_mark_eV": -13.1}, "Te 5p": {"electrons_per_atom": 5.2, "centre_eV": -5.09, "lower_mark_eV": -5.8, "upper_mark_eV": -4.2}}, "states_at_the_fermi_level_per_eV_per_atom": 0.31, "mean_states_per_eV_per_atom_in_ranges_from_the_fermi_level": {"−1.5 to 0 eV": 0.13, "−0.3 to 0 eV": 0.27, "0 to 0.3 eV": 0.4, "0 to 1.5 eV": 0.95}, "shares_at_the_fermi_level_percent": {"Ca 3d": 69, "Te 5s": 4, "Te 5p": 3, "N 2p": 1, "the rest": 24}, "states_at_the_fermi_level_per_eV_per_atom_of_its_element": {"Ca 3d": 0.36, "N 2p": 0.01, "Te 5s": 0.06, "Te 5p": 0.039}}, "structure": {"cell": {"a": 4.847}, "sites": [["Ca", "3c", 0, 0.5, 0.5], ["N", "1b", 0.5, 0.5, 0.5], ["Te", "1a", 0, 0, 0]], "relaxed_in": "r²SCAN", "starting_structure": "a calculated one from the Alexandria database"}, "ground_state": {"method": "r²SCAN", "program": "our DFT code", "energy_above_hull_meV_per_atom": 115, "magnetic_order": "ferromagnetic", "kind_of_order_is_decided_in_this_method": false}, "notes_on_the_results": {"notes": ["Within 1.5 eV of the Fermi level the density of states, per eV and atom and averaged over about 0.1 eV, is highest (1.66) at +0.90 eV. It stays above half of that from +0.58 to +1.18 eV. Unaveraged, it is under 0.002, as in a gap or a very light band, from about −2.34 to −1.49 eV.", "The remaining notes are on the crystal's structure and ground state.", "The magnetic order is undecided, since the lowest states are too close to rank with confidence. DFT often gives a metal weak moments that the real one lacks, so this one's may not be real."]}, "run_times": {"this_property": ["Our DFT code, r²SCAN single point with density of states, 2 runs (5 atoms, 8×8×8 k-mesh, 14×14×14 k-mesh for the density of states, spin-polarised): 23 to 37 s each on 4 vCPUs.", "Of these, the runs added for the analysis of the shells (methods run: r²SCAN) used 2.5 vCPU-minutes.", "Of these, the runs added for the analysis of the Fermi level (methods run: r²SCAN) used 92 vCPU-seconds.", "A calculation may also rest on runs that weren't added for it."]}}